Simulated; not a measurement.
{"formula": "CrMnAs", "space_group": "P4/nmm", "property": "surface energy and work function", "of": {"face": "(0 0 1)", "termination": "Mn, with As at 0.46 Å beneath it as cut"}, "method": {"name": "r²SCAN on a slab", "program": "dft", "known_error": "In our r²SCAN tests on four faces of Fe and Ni, work functions were 0.25 to 1.0 eV too low, and Fe's mean surface energy matched measurement; other magnets' are untested."}, "notes": ["The slab was started in the crystal's magnetic order, and no other was tried at the face.", "The surface stress is rough: in our test on one face of a metal, it went from 0.8 to 1.9 N/m with the mesh and the thickness.", "The moments are sizes, for each element's outermost atoms, however deep those lie. Each is within a sphere whose radius is about 0.4 of its atom's shortest bond, so a change in that bond at the face changes the value by that alone.", "The cut breaks 13.3 Mn–As (2.53 Å) bonds per nm², for the two new faces together.", "The slab is bare and stoichiometric. A learned potential (PET-OMat) chose its cut and starting positions, from which r²SCAN relaxed it. A reconstruction may have been missed, and no other thickness was tried.", "The remaining notes are on the crystal's structure and ground state.", "r²SCAN puts the magnetic metals Cr, Fe and Co too low in energy beside many of their compounds, so one that has been made can seem unstable, most of all where that element is among its competing phases.", "r²SCAN can give a metal moments that are too large, or that the real one lacks, and can choose the wrong order.", "r²SCAN's large moments on Cr or Mn made several metals' volumes over 5% too large in our tests."], "caution": "The crystal's structure or ground state is in some doubt; see the notes after the results.", "values": {"surface_energy_J_per_m2": 0.83, "work_function_eV": 3.43, "tensile_surface_stress_averaged_over_directions_N_per_m": 0.9, "outer_atoms_move_out_from_slab_middle_A": {"Mn": -0.17}, "moment_within_spheres_of_topmost_atoms_μB": {"Mn": 4.2, "Cr": 3.13}, "their_moment_within_spheres_in_the_crystal_μB": {"Mn": 4.0, "Cr": 3.13}}, "structure": {"origin_choice": 2, "cell": {"a": 3.883, "c": 6.407}, "sites": [["Cr", "2a", 0.75, 0.25, 0], ["Mn", "2c", 0.25, 0.25, 0.3387], ["As", "2c", 0.25, 0.25, 0.733]], "relaxed_in": "r²SCAN", "starting_structure": "a calculated one from the Open Quantum Materials Database", "slab": {"atoms": 12, "thickness_A": 12.8, "surface_cell": {"a": 3.86, "b": 3.9, "gamma": 90.0}}}, "ground_state": {"method": "r²SCAN", "program": "dft", "energy_above_hull_meV_per_atom": 33, "magnetic_order": "antiferromagnetic"}, "notes_on_the_results": {"notes": ["The remaining notes are on the crystal's structure and ground state.", "In its magnetic order, a distortion strains the crystal by up to 0.5% and shifts atoms by up to 0.05 Å, which is averaged out in the structure that is given."]}, "run_times": {"this_property": ["The learned potential PET-OMat, first guess at the structure, which DFT may not use (6 atoms): 13 s on 4 vCPUs (AMD EPYC).", "The learned potential PET-OMat, screening and relaxations of candidate slabs, 3 runs (at most 96 atoms): from 54 s to 2.0 min (both of those: 1 face) on 16 vCPUs, summing to 4.8 min.", "r²SCAN relaxation in a fixed cell, 3 runs (spin-polarised, cell with vacuum): from 33 s (12 atoms, 100 k-points, 6 steps) to 7.7 min (48 atoms, 25 k-points, 8 steps) on 16 vCPUs (AMD EPYC), summing to 9.3 min.", "r²SCAN single point, 6 runs (spin-polarised): from 28 s (6 atoms, 2,142 k-points) to 4.7 min (48 atoms, 56 k-points, cell with vacuum) on 16 vCPUs (AMD EPYC), summing to 8.4 min.", "Together these used 6.0 vCPU-hours.", "These runs were for 3 cuts of its faces together."]}}